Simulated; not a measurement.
{"formula": "Ti4CAs2", "space_group": "Pbam", "property": "electric field gradients and quadrupole couplings", "method": {"name": "r²SCAN", "program": "dft", "known_error": "In our tests on 74 crystals, none a known magnet or with a U, 83 quadrupole couplings lay typically 10% from the measured ones, but small ones can be far off, and in four salts with nearly degenerate d orbitals Fe's Mössbauer splittings were mostly 1.6 to 3 times too large."}, "notes": ["The gradients are for atoms at rest. Vzz is the tensor's principal value of largest size. A coupling is the size of eQVzz/h, for the isotope's tabulated quadrupole moment Q (Stone, IAEA, INDC(NDS)-0833, 2021). A site's number counts its element's sites in the structure's order.", "The gradients are those of the magnetic state, whose order, uneven filling of the orbitals or slight distortion can give a site a gradient or an asymmetry that the structure's symmetry forbids. Where it makes a site's atoms differ, the largest is given. An NQR line leaves out the hyperfine field of that order, which would split it."], "caution": "Some of these results are doubtful; see the notes after them.", "values": {"sites": {"Ti1": {"Vzz_1e21_V_per_m2": -5.12, "asymmetry": 0.0, "isotope": "49Ti", "quadrupole_coupling_size_MHz": 30.6, "highest_NQR_line_MHz": 6.55}, "Ti2": {"Vzz_1e21_V_per_m2": 2.52, "asymmetry": 0.18, "isotope": "49Ti", "quadrupole_coupling_size_MHz": 15.1, "highest_NQR_line_MHz": 3.22}, "C": {"Vzz_1e21_V_per_m2": -1.37, "asymmetry": 0.21}, "As": {"Vzz_1e21_V_per_m2": 6.1, "asymmetry": 0.09, "Vzz_axis": "towards a neighbouring Ti", "isotope": "75As", "quadrupole_coupling_size_MHz": 45.9, "highest_NQR_line_MHz": 23.0}}}, "structure": {"cell": {"a": 6.406, "b": 9.81, "c": 3.41}, "sites": [["Ti", "4g", 0.124, 0.191, 0], ["Ti", "4h", 0.1968, 0.9401, 0.5], ["C", "2a", 0, 0, 0], ["As", "4h", 0.0762, 0.6667, 0.5]], "relaxed_in": "r²SCAN", "starting_structure": "a calculated one from the Alexandria database"}, "ground_state": {"method": "r²SCAN", "program": "dft", "energy_above_hull_meV_per_atom": 52, "magnetic_order": "ferromagnetic", "kind_of_order_is_decided_in_this_method": false}, "notes_on_the_results": {"notes": ["Among the atoms of As, Vzz lies along 2 different directions.", "By Löwdin's projections, As's p orbital along the axis of Vzz holds 1.31 electrons, and the two across it 1.34 each on average. These counts move charge from anions to cations, so they compare only between sites with like neighbours, and to about 0.03 electron. In our tests an imbalance of under 0.2 electron followed the gradient poorly.", "At Ti1, Ti2 and C, a coarser mesh of k-points may change the gradient by up to a quarter, or by 0.04 × 10²¹ V/m² where it is small.", "The remaining notes are on the crystal's structure and ground state.", "The magnetic order is undecided, since the lowest states are too close to rank with confidence. DFT often gives a metal weak moments that the real one lacks, so this one's may not be real."]}, "run_times": {"this_property": ["r²SCAN single point with electric field gradients, 2 runs (14 atoms, spin-polarised): 29 s (432 k-points) and 66 s (900 k-points) on 16 vCPUs (AMD EPYC).", "r²SCAN single point (14 atoms, 432 k-points, spin-polarised): 42 s on 16 vCPUs (AMD EPYC).", "Together these used 37 vCPU-minutes."]}}